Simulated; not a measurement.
{"formula": "Os", "space_group": "P6_3/mmc", "property": "orbital make-up of the electronic states", "method": {"name": "r²SCAN, with Löwdin's projections of the states", "program": "our DFT code", "known_error": "In our tests on 61 crystals, our DFT code and VASP agreed within 0.05 eV on a centre and 1 point on a share nine times in ten, but another choice of orbitals often changes a share by 10 to 60% of itself, and typically moves a centre by 0.1 eV, or by 0.3 for an early metal's d and 0.7 for a metal's p."}, "notes": ["Our DFT code projects the states on free atoms' orbitals, made orthogonal by Löwdin's method, and our own script averages over energy, so counts and shares are approximate.", "A shell's centre is the mean energy of the middle 80% of its filled states, over all its element's atoms, and its marks are the means around their 10% and 90% points. Its count includes its share of the bonds, so a formally empty shell has one too.", "Energies are from the Fermi level, and states are counted down to −12 eV. A shell may have gaps between its marks, so its centre is a mean and needn't be a level. Weight in a distant band can pull a mark far out, and the centre too.", "Densities of states are of both spins, and are converged to about 5%, except beside narrow peaks and in dips. Those at the Fermi level are averaged over about 0.1 eV, so beside a steep edge they take in its tail.", "The rest of the states lies in shells that aren't named, such as most elements' outer s, or in no orbital, as between the atoms. Most metals' empty p shells aren't projected on, so their neighbours' counts and shares take in part of that weight.", "These states are calculated without spin–orbit coupling, which would split Os 5d."], "structure": {"cell": {"a": 2.738, "c": 4.316}, "sites": [["Os", "2c", "1/3", "2/3", 0.25]], "relaxed_in": "r²SCAN", "starting_structure": "a measured one from the Crystallography Open Database"}, "values": {"filled_shells": {"Os 5d": {"electrons_per_atom": 6.8, "centre_eV": -3.95, "lower_mark_eV": -7.0, "upper_mark_eV": -1.2}}, "states_at_the_fermi_level_per_eV_per_atom": 0.58, "mean_states_per_eV_per_atom_in_ranges_from_the_fermi_level": {"−1.5 to 0 eV": 0.64, "−0.3 to 0 eV": 0.57, "0 to 0.3 eV": 0.58, "0 to 1.5 eV": 0.7}, "shares_at_the_fermi_level_percent": {"Os 5d": 93, "the rest": 7}, "states_at_the_fermi_level_per_eV_per_atom_of_its_element": {"Os 5d": 0.54}}, "ground_state": {"method": "r²SCAN", "program": "our DFT code", "energy_above_hull_meV_per_atom": 0, "magnetic_order": "none"}, "notes_on_the_results": {"notes": ["Within 1.5 eV of the Fermi level the density of states, per eV and atom and averaged over about 0.1 eV, is highest (1.04) at the upper end of that range. Within 1.5 eV of the Fermi level it is lowest (0.57) at +0.30 eV."]}, "run_times": {"this_property": ["Our DFT code, r²SCAN single point with density of states (2 atoms, 1,800 k-points, 10,935-point k-mesh for the density of states): 7 s on 4 vCPUs (AMD EPYC)."]}}